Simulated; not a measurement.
{"fragment": "cyclo[CH(O)CH2CH2CHCHCH2CH2CH]", "formula": "C8H12O", "face": "Ru(0001)", "about": "Part of a network of reactions for the thermal atomic layer deposition of Ru on itself. The slab was cut from the crystal at rev-vdW-DF2's lattice (a = 2.711, c = 4.276 Å), and is 6.4 Å thick, with its lowest 50% of atoms held. In rev-vdW-DF2's tests of this slab with Cl, CO and an adatom, a finer k-mesh than the energies' moved an energy of adsorption by up to 0.01 eV (0.5%), a wider cell (where the site was the same) by 0.01 eV (0.6%), and more held layers by 0.07 eV (3.3%), where the percentages are of those energies' mean size.", "method": "Plane-wave PAW DFT. rev-vdW-DF2 made the structures and vibrations, from starts that learned potentials proposed, and r²SCAN+rVV10, optB88-vdW and RPBE are single points on those structures. optB88-vdW is close kin to rev-vdW-DF2, so their agreement shows little, and RPBE has no dispersion, so it binds large fragments too weakly. A star marks what is adsorbed. Each fragment is alone in its cell on a clean face, where a film that grows is crowded and rough. Energies are electronic, with no zero-point energy unless they say so. The slab is Ru64, with its lowest 32 atoms held, in a cell of 1.02 nm² by 25 Å, with a dipole correction. Its k-mesh is 2×2 shifted for structures and 3×3 shifted for energies, which are extrapolated from a Gaussian smearing of 0.2 eV. Each energy had a search for lower electronic states. rev-vdW-DF2's also tested for a magnet, and the other methods have spin only where it found one. Free molecules and solids were relaxed in rev-vdW-DF2 too, in cells and meshes of their own, and each method has one cutoff for them and the slab. Atoms count as bonded within 1.22 times the sum of their covalent radii plus 0.1 Å, and hollows of different stacking aren't told apart. Wavenumbers are with the slab held still, so by the reduced mass the stretch of a bond to one of its atoms is too low, by up to about half where that atom is much the lighter.", "search": "The learned potential PET-MAD relaxed 112 starts, which were made by docking it at random sites. It then tried 96 changes to the lowest. Another learned potential relaxed 144 more starts. DFT relaxed 5 of the proposed structures.", "known_errors": ["Against 9 binding energies of H, O and small molecules on Ru, Rh and Ir, derived from measurements, the mean absolute error was 0.33 eV (29% of the mean size) in rev-vdW-DF2, 0.49 (43%) in r²SCAN+rVV10, 0.33 (29%) in optB88-vdW and 0.29 (25%) in RPBE. In rev-vdW-DF2, all of them were too strong. RPBE's error is mostly that of NH₃ and two alkanes, which it binds too weakly or not at all. In rev-vdW-DF2, 7 differences between them of over 0.2 eV (0.61 on average) were 25% off, and 100% had the right sign. So rev-vdW-DF2 missed our pass mark (0.2 eV and 25%, with differences under 50% off and 85% right in sign). Trends between faces are barely tested. No measured case had a halogen, a precursor or a large ligand, or was on Mo or a compound.", "A random 75 early fragments were searched again, about three times as hard and from another seed. In rev-vdW-DF2 that found a state over 0.1 eV lower (3% of a mean formation energy) in 6 of them, by at most 0.8 eV. The larger ones among them had had about 50 to 65 starts on PET-MAD, where later ones have 112."], "first_starts_that_became_something_else_on_PET-MAD": {"cyclo[C(O)CH2CH2CHCHCH2CH2CH]* + H*": 15, "[CH]1[CH][CH2][CH2][CH]2[O][CH]2[CH2][CH2]1*": 8, "cyclo[CCH2CH2CH(O)CHCH2CH2CH]* + H*": 6, "cyclo[C(O)CH2CH2CH2CHCHCH2CH2]*": 5, "others": 10}, "formation_energy_eV": {"reaction": "H2O(g) + 8 CH4(g) → cyclo[CH(O)CH2CH2CHCHCH2CH2CH]* + 11 H2(g)", "rev-vdW-DF2": 6.19, "r²SCAN+rVV10": 6.75, "optB88-vdW": 6.34, "RPBE": 9.89, "range": "3.70 eV, 51% of their mean size (0.56 eV without RPBE)", "signs": "agree"}, "in_rev-vdW-DF2": {"bonded": "O to 1 Ru; C to 2 Ru (×3); H to 1 Ru (×3)", "bonds_to_the_slab_Å": {"O1–Ru(s)": [1.97], "C4–Ru(s)": [2.21, 2.32], "H5–Ru(s)": [1.8], "C12–Ru(s)": [2.21, 2.32], "H13–Ru(s)": [1.91], "C14–Ru(s)": [2.18, 2.31], "H15–Ru(s)": [1.83]}, "own_bonds_Å": {"O1–C2": 1.41, "C2–C4": 1.53, "C4–H5": 1.2, "C4–C6": 1.54, "C6–C9": 1.53, "C9–C12": 1.52, "C12–H13": 1.16, "C12–C14": 1.46, "C14–H15": 1.19, "C14–C16": 1.52, "C2–C19": 1.54, "C16–C19": 1.53}, "bader_charge_e": -0.95, "bader_charges_e": {"O1": -0.98, "C2": 0.54, "C4": -0.22, "C6": 0.03, "C9": 0.06, "C12": -0.19, "C14": -0.21, "C16": 0.05, "C19": 0.05}, "work_function_eV": {"clean": 5.3, "with_it": 4.08}, "d_band_centre_of_the_bonded_atoms_when_clean_eV": -1.46, "largest_move_of_a_slab_atom_Å": 0.39, "wavenumbers_cm-1": "86 90 126 170 198 214 250 288 305 333 346 409 437 487 522 593 633 685 737 776 815 830 859 889 922 953 973 997 1025 1038 1065 1086 1130 1165 1173 1180 1205 1234 1253 1266 1271 1301 1305 1329 1340 1409 1410 1418 1446 1486 1559 1955 2023 2248 2767 2772 2779 2889 2893 2931 2952 2973 2988", "poses_and_their_eV_above_it_on_the_structures_mesh": [["O to 1 Ru; C to 2 Ru (×3); H to 1 Ru (×3)", 0.0], ["O to 1 Ru; C to 2 Ru (×2); H to 1 Ru (×3); C to 1 Ru", 0.19], ["O to 2 Ru; C to 1 Ru (×3); H to 1 Ru", 0.22], ["O to 2 Ru; C to 1 Ru (×2); C to 2 Ru; H to 1 Ru", 0.33]], "structure_Å": "O1 0.00 0.00 1.98; C2 -0.02 1.15 2.79; H3 0.84 1.06 3.50; C4 0.18 2.45 2.00; H5 1.36 2.35 1.80; C6 0.15 3.72 2.85; H7 0.71 3.58 3.80; H8 0.71 4.51 2.30; C9 -1.27 4.23 3.11; H10 -1.66 3.89 4.08; H11 -1.27 5.33 3.14; C12 -2.22 3.77 2.01; H13 -3.05 4.58 1.88; C14 -2.79 2.44 1.95; H15 -3.97 2.53 1.83; C16 -2.62 1.30 2.95; H17 -3.42 1.38 3.71; H18 -2.85 0.35 2.42; C19 -1.28 1.15 3.67; H20 -1.16 1.92 4.44; H21 -1.29 0.18 4.20; Ru(s) 0.02 0.15 0.01; Ru(s) -1.30 2.61 0.37; Ru(s) 1.36 2.51 0.00; Ru(s) -2.67 4.89 0.03; Ru(s) -4.03 2.48 0.00"}, "run_times": ["a search for a fragment's poses with the learned potential PET-MAD (85 atoms): 695 s on 16 vCPUs (Intel Xeon).", "relaxations with a learned potential, and not DFT (85 atoms): 24 s on one shared H100.", "rev-vdW-DF2 relaxation of a slab, 6 runs (64 to 85 atoms): 29 to 265 s each on 16 vCPUs (AMD EPYC, Intel Xeon).", "rev-vdW-DF2 single point on a slab, with a search for lower electronic states, 3 runs (64 to 85 atoms): 18 to 578 s each on 16 vCPUs (AMD EPYC, Intel Xeon).", "r²SCAN+rVV10 single point on a slab, with a search for lower electronic states, 2 runs (64 to 85 atoms): 115 to 122 s each on 16 vCPUs (AMD EPYC).", "optB88-vdW single point on a slab, with a search for lower electronic states, 2 runs (64 to 85 atoms): 35 to 79 s each on 16 vCPUs (AMD EPYC, Intel Xeon).", "RPBE single point on a slab, with a search for lower electronic states, 2 runs (64 to 85 atoms): 31 to 53 s each on 16 vCPUs (AMD EPYC).", "rev-vdW-DF2 force constants of an adsorbate by finite differences in the DFT code, 4 runs (85 atoms): 499 to 1,738 s each on 16 vCPUs (AMD EPYC, Intel Xeon)."]}